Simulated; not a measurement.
{"formula": "Tl2Sc2SnSe6", "space_group": "C2/m", "property": "orbital make-up of the electronic states", "method": {"name": "r²SCAN+rVV10, with Löwdin's projections of the states", "program": "our DFT code", "known_error": "In our tests on 61 crystals, our DFT code and VASP agreed within 0.05 eV on a centre and 1 point on a share nine times in ten, but another choice of orbitals often changes a share by 10 to 60% of itself, and typically moves a centre by 0.1 eV, or by 0.3 for an early metal's d and 0.7 for a metal's p."}, "notes": ["Our DFT code projects the states on free atoms' orbitals, made orthogonal by Löwdin's method, and our own script averages over energy, so counts and shares are approximate.", "A shell's centre is the mean energy of the middle 80% of its filled states, over all its element's atoms, and its marks are the means around their 10% and 90% points. Its count includes its share of the bonds, so a formally empty shell has one too.", "Energies are from the valence-band top, and states are counted down to −17 eV. A shell may have gaps between its marks, so its centre is a mean and needn't be a level. Weight in a distant band can pull a mark far out, and the centre too.", "The shares of the highest filled and the lowest empty state are means over any states that are degenerate with them. Those within 0.3 eV can differ, since a flatter band nearby can outweigh that state.", "The rest of the states lies in shells that aren't named, such as most elements' outer s, or in no orbital, as between the atoms. Most metals' empty p shells aren't projected on, so their neighbours' counts and shares take in part of that weight.", "The d shell of Sc is wide enough to take in part of the neighbours' states, so its weight in the filled states can be too high.", "These states are calculated without spin–orbit coupling, which would split Se 4p, Sn 5p and Tl 6p."], "caution": "The crystal's structure or ground state is in some doubt; see the notes after the results.", "values": {"filled_shells": {"Tl 6s": {"electrons_per_atom": 1.9, "centre_eV": -4.76, "lower_mark_eV": -6.3, "upper_mark_eV": -1.2}, "Tl 6p": {"electrons_per_atom": 0.9, "centre_eV": null, "lower_mark_eV": null, "upper_mark_eV": -1.7}, "Sc 3d": {"electrons_per_atom": 1.6, "centre_eV": null, "lower_mark_eV": null, "upper_mark_eV": -1.4}, "Sn 5s": {"electrons_per_atom": 1.2, "centre_eV": -8.12, "lower_mark_eV": -13.6, "upper_mark_eV": -6.1}, "Sn 5p": {"electrons_per_atom": 2.0, "centre_eV": null, "lower_mark_eV": null, "upper_mark_eV": -2.5}, "Se 4p": {"electrons_per_atom": 4.6, "centre_eV": -2.46, "lower_mark_eV": -4.8, "upper_mark_eV": -1.1}}, "shares_within_0.3_eV_of_the_valence_band_top_percent": {"Se 4p": 75, "Tl 6s": 18, "Sc 3d": 3, "Tl 6p": 2, "Sn 5p": 1, "the rest": 2}, "shares_within_0.3_eV_of_the_conduction_band_bottom_percent": {"Sc 3d": 34, "Se 4p": 30, "Sn 5s": 25, "Tl 6p": 6, "the rest": 5}, "shares_of_the_highest_filled_state_percent": {"Se 4p": 76, "Tl 6s": 19, "Sc 3d": 2, "Tl 6p": 1, "Sn 5p": 1, "the rest": 2}, "shares_of_the_lowest_empty_state_percent": {"Sc 3d": 38, "Se 4p": 25, "Sn 5s": 25, "Tl 6p": 7, "the rest": 4}}, "structure": {"cell": {"a": 6.732, "b": 11.724, "c": 8.087, "beta": 106.59}, "sites": [["Tl", "4g", 0, 0.168, 0], ["Sc", "4h", 0, 0.3302, 0.5], ["Sn", "2c", 0, 0, 0.5], ["Se", "4i", 0.265, 0, 0.3048], ["Se", "8j", 0.2365, 0.1645, 0.6978]], "relaxed_in": "r²SCAN+rVV10", "starting_structure": "a calculated one from the Alexandria database"}, "ground_state": {"method": "r²SCAN+rVV10", "program": "our DFT code", "energy_above_hull_meV_per_atom": 33, "magnetic_order": "none"}, "notes_on_the_results": {"notes": ["Part of Tl 6p lies far down, among the s bands, which pull its lower mark down to −12.9 eV, and can pull its centre too, which comes out at −4.89 eV, so neither is given as a value.", "Part of Sc 3d lies far down, among the s bands, which pull its lower mark down to −8.9 eV, and can pull its centre too, which comes out at −2.63 eV, so neither is given as a value.", "Part of Sn 5p lies far down, among the s bands, which pull its lower mark down to −12.9 eV, and can pull its centre too, which comes out at −5.81 eV, so neither is given as a value.", "The remaining notes are on the crystal's structure and ground state.", "In r²SCAN+rVV10, a gap as narrow as this crystal's is often half the real one, or less."]}, "run_times": {"this_property": ["Our DFT code, r²SCAN+rVV10 single point with density of states (11 atoms, 100 k-points, 700-point k-mesh for the density of states): 57 s on 16 vCPUs (Intel Xeon)."]}}